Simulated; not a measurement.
{"title": "Selective deposition: HfCp₂Cl₂ [dichlorobis(cyclopentadienyl)hafnium] on a layer of the inhibitor AcOH [acetic acid] on bare Cu(111)", "layer": {"each_molecule_binds_by": "AcOH → C₂H₃O₂* + ½ H₂", "molecules_in_the_full_cell": 10, "molecules_per_nm2": 6.7, "note": "The layer is taken as given here, whether or not it would form and last at a process's temperature."}, "notation": "A star marks what is bound to the surface, and an inhibitor's group is written as its formula in square brackets.", "series": [{"series": "Selective deposition: HfCp₂Cl₂ [dichlorobis(cyclopentadienyl)hafnium] on a layer of AcOH [acetic acid] on each surface", "what_changes": "the surface"}, {"series": "Selective deposition: each precursor on a layer of AcOH [acetic acid] on bare Cu(111)", "what_changes": "the precursor"}, {"series": "Selective deposition: HfCp₂Cl₂ [dichlorobis(cyclopentadienyl)hafnium] on a layer of each inhibitor on bare Cu(111)", "what_changes": "the inhibitor"}], "method": {"slab": "The slab was cut from the bulk crystal, with 4 atomic layers. The lowest 2 are held at the bulk's places. Its pattern was then repeated in a wider cell. Learned potentials proposed the layer's packing. For this record DFT relaxed all but the 54 held atoms of the slab's 178 (Cu₁₀₈C₂₀H₃₀O₂₀), in a periodic cell of 13.08 by 13.08 Å at 120° (1.48 nm²) that is 30 Å high. Those atoms and that height are the full layer's.", "dft": "Plane-wave PAW DFT, with a cutoff of 540 eV (around which the plane waves fade out), a 2×2 mesh of k-points shifted from Γ by 0.5 and 0.5 of a step, Gaussian smearing of 0.2 eV and a dipole correction. Each gas is one molecule in a box, at the same cutoff. Structures were converged on r²SCAN+rVV10's own forces, to 0.05 eV/Å, or at worst 0.1, unless a doubt says otherwise, by our optimiser, in which a learned potential only chooses the next point. Each energy is then a single point with a search for lower electronic states, magnetic ones included. The values in optB88-vdW and rev-vdW-DF2 are such single points on r²SCAN+rVV10's structures, and not those methods' own minima or saddles. The values on a finer k-mesh are single points on the same structures.", "search": "The structures were proposed by the potential PET-MAD (PET-MAD-S 1.6, learned from r²SCAN without spin), with D3(BJ) added. For binding, the whole precursor was dropped on the layer from up to 28 starts, and the lowest were briefly annealed with the layer. A reaction's own start counts as bound too, unless the potential's way in to it has a hump that would hinder it. A lower start behind such a hump is noted, or listed as a reaction if it binds by over 1.8 eV. Each search's energies count from the lowest, in DFT, of a few forms of the layer alone, among them any lower one that it had itself made. These reactions were searched, unless a note says otherwise: the sort that is fastest on the clean face and up to two others, at the roomiest places that the layer leaves, and the likeliest of a few sorts of attack on the inhibitor. For each, the precursor was lowered into the layer from up to 28 starts, held with its bonds half made, and annealed. The lowest structures were climbed to saddles, or scanned along those bonds. Where the top was low, the precursor was also drawn back out by stages, to look for a higher point on its way in. DFT then converged the best path's top and its products, but didn't follow the path between them. A saddle has a negative curvature in DFT along the reacting bonds, and may have soft unstable motions besides. Where none was reached, the top is a structure that springs held, without the springs' energy, which can lie above or below the true saddle. Where the way in has a top too, the values are for the one whose free energy at 500 K is estimated to be higher, and each rate takes whichever is higher by its own method and temperature. One search or more was repeated with springs that keep the face's reacting atoms or the attacked inhibitor in place, as its first path had strayed. That can also bar a real path, such as one that pulls an atom out of the face. A second learned potential also annealed some of the best structures, and its structure is used where DFT found that clearly lower. A lower pose or path, or another reaction altogether, may exist.", "warnings": "The optimiser's points go through the program's interface for dynamics, which can warn of a trajectory's energy whenever the search jumps to an unrelated structure. A real change of electronic state at a given structure shows against its single point, and is then listed as a doubt.", "states": "All of these are r²SCAN+rVV10's, unless a key names another method. An atom's number is its place in the cell, and a bonded neighbour is any atom within about 1.3 times the sum of the covalent radii, which at a saddle can be a mere contact. Energies count from the surface before the step, with any arriving gas far away. Atoms' moments are Hirshfeld's. The dipole is the whole cell's, and is positive where its positive end is on top. The room above a site is the mean distance to the inhibitors' nearest heavy atom from points 1.5, 3 and 4.5 Å above it, each counted up to 6 Å. Positions are those of the precursor and the atoms that hold it, with the vacuum along +z.", "rates": "Rates are by transition-state theory, from each named method's energies on r²SCAN+rVV10's structures, with a value for each temperature. The spread is the range of the methods' logarithms. rev-vdW-DF2 and optB88-vdW are close kin, so their agreement shows little. Gases are ideal, with their translation, rigid rotation, symmetry number and spin. Estimated vibrations come from a rule of ours, which turns a gas's rigid motions into soft vibrations and is fitted to calculated ones, so their prefactors are only typical ones. On 919 calculated states, most of them outside that fit, it misses the free energy's thermal part by 12% on average (about 13-fold in a rate at 280 °C), and by far more with bulky ligands, so it's shifted to match a like calculated state where there is one. For a bulky precursor that is bonded or reacting on an insulator's layer, that shift instead comes from fits of ours to how tightly its structure is held, made on about 4,000 calculated states. With each face left out in turn, they miss those states' thermal part by 5% on average (about threefold in a rate at 250 °C). They're less sure in the most crowded states, and at a top that is no saddle. On a conductor's layer the same fits are used, and are less sure, since they were made on insulators. They're corrected there by half of their mean miss on the clean face, for that precursor or else for others. Every site is taken to cover 0.2 nm², to match the calculated one, to ignore its neighbours and to trap each molecule that strikes it while it's empty. Desorption follows from that by detailed balance. “At once” marks a constant over kT/h, about 10¹³ s⁻¹, where this theory fails and no spread is given. A reaction's rate is how fast an unreacted site is converted for good, if that were its only reaction. A product can fall back until its by-product leaves, or until a further step uses it up, which is assumed to take a second. Only the time that a site spends unreacted is counted, so a rate can exceed that step's. The rate includes the wait for a molecule, so it can't exceed the collisions, and methods that all reach that limit may still differ on the barrier. Tunnelling, other conformers and a weakly bound molecule's free gliding are left out, so the spread isn't the whole error. These are single steps on an ideal face, and not rates of growth."}, "known_errors": ["This method's transition states missed our check against measurements: r²SCAN+rVV10 put 18 of 19, mostly of small molecules on silicon and metals, lower against the gas than experiments do, and was off by 0.38 eV on average (76% of their mean size, or 3.7 decades in a rate at 250 °C), and rev-vdW-DF2 by 0.30 eV (59%). A second check judged r²SCAN+rVV10's mean errors by pass marks that we fixed beforehand. Its measurements are mostly of small molecules, and its desorptions mostly of weakly bound ones, near 200 K. The 55 free-energy barriers to desorption from metals were 22% off, mostly too high, which passes, but is no better than guessing one value for all (rev-vdW-DF2 was 30% off, mostly too low, and misses). Without Au and Ag r²SCAN+rVV10's error is 32%, which would miss. The 31 on bare oxides and graphite were 18% off, which passes (rev-vdW-DF2 was 29% off, and misses). The 20 prefactors of desorption were 1.5 decades off, mostly too high, which only just passes, but is no better than guessing one value for all. The 16 free-energy barriers to a first reaction on metals were 26% off, mostly too low, which misses (rev-vdW-DF2 was 26% off, mostly too low, and misses). The 14 free-energy barriers to a layer's decomposition on metals were 51% off, mostly too high, which misses, and is no better than guessing one value for all (rev-vdW-DF2 was 50% off, and misses). The worst was four times too high, in a perfect layer that left its fragments no free site, and 3 more layers gave no value. The 10 chances that a precursor reacts at a collision were 4.2 decades off, too high in 8, which misses, and is no better than guessing one value for all (rev-vdW-DF2 was 4.0 decades off, too high in 8, and misses). About half of those references are our estimates from the dose that saturates a face, whereas the calculation is for its best site. The 12 chances that H₂ or CH₄ reacts at a collision with a metal were 1.6 decades off, too high in 12, which passes (rev-vdW-DF2 was 1.0 decades off, too high in 10, and passes). The 43 full layers' densities were 27% off, which misses. On metals the outcome was right for 42 of 43 molecules that react on heating, and 18 of 27 that leave whole, which misses. Another 5 of its slowest cases hadn't ended. No rate was checked for a precursor of Mo, Ru or Hf, on a native oxide, or for any precursor on a layer.", "The layer is one packing in a small periodic cell, on an ideal slab, and a missing molecule repeats in every cell. A real layer has a range of gaps, and boundaries and dirt, and can spread aside to make room. A co-reactant can also change it, as by hydrolysing a silane's remaining ligands. So these numbers don't say whether a real film grows. No barrier in a layer has been checked against a measurement.", "Forty cases on layers were searched again, from another seed and with twice the effort. In r²SCAN+rVV10, 76 bound states moved by 0.06 eV on average (5% of the binding), and three were lower by 0.2 to 0.9 eV. 126 reactions' tops moved by 0.15 eV (13% of their mean distance from the gas's level): 12 were lower by 0.2 to 1.3 eV, and 14 higher by 0.2 to 1.0. So the fastest rate at 250 °C moved over a hundredfold on 17 of 75 faces. Both searches share their potentials and their rules for sites, and can miss the same path.", "Outside the rates, energies are electronic ones, extrapolated to no smearing, with no zero-point, thermal or entropy terms and no spin–orbit coupling. They hold for this slab and coverage, and the slab's size wasn't varied for this case.", "These are calculated steps on ideal slabs, and no forecast of whether or where a film grows, even where the methods agree. A rule that we built on such steps called 22 of 50 published cases of selective deposition rightly (44%), where always saying “no selectivity” gets 25."], "on_the_full_layer": {"the_layer_alone": {"room_above_the_roomiest_site_Å": 1.8, "work_function_eV": 3.41, "dipole_e_Å": 1.24}, "binding": {"value": {"quantity": "adsorption energy of the whole precursor, which is negative where it binds", "eV": {"r²SCAN+rVV10": -0.42, "optB88-vdW": -0.56, "rev-vdW-DF2": -0.37, "r²SCAN+rVV10 on a finer k-mesh": -0.42}, "agreement": "The slab's 3 methods with dispersion agree on the sign, and span 0.19 eV, or 45% of r²SCAN+rVV10's value."}, "held_by": "no bond or hydrogen bond, going by distances", "shortest_distances_Å": {"its Cl to an inhibitor's H": 2.91}, "height_of_its_Hf_above_the_undisturbed_layer's_highest_heavy_atom_Å": 4.0, "bader_charge_of_the_bound_molecule_e": 0.01}, "reactions": [{"sort": "scission of its Hf–Cl bond", "equation": "HfCp₂Cl₂ → Hf(C₅H₅)₂Cl* + Cl*", "outcome": "Its products didn't keep their bonds as DFT relaxed them."}, {"sort": "scission of its Hf–C₅H₅ bond", "equation": "HfCp₂Cl₂ → Hf(C₅H₅)Cl₂* + C₅H₅*", "outcome": "Its products didn't keep their bonds as DFT relaxed them."}, {"sort": "an attack at the O that anchors the inhibitor, with a ligand going to the face's Cu", "equation": "[C₂H₃O₂]* + HfCp₂Cl₂ → Cl* + [C₂H₃O₂]Hf(C₅H₅)₂Cl*", "outcome": "DFT converged a saddle.", "doubts": ["Some of these results are doubtful; see the notes after them."], "values": [{"quantity": "energy of the saddle, from the layer and the gas apart", "eV": {"r²SCAN+rVV10": 0.91, "optB88-vdW": 0.43, "rev-vdW-DF2": 0.82, "r²SCAN+rVV10 on a finer k-mesh": 0.92}, "agreement": "The slab's 3 methods with dispersion agree on the sign, and span 0.48 eV, or 53% of r²SCAN+rVV10's value."}, {"quantity": "barrier, from the bound precursor to the saddle", "eV": {"r²SCAN+rVV10": 1.33, "optB88-vdW": 0.99, "rev-vdW-DF2": 1.18, "r²SCAN+rVV10 on a finer k-mesh": 1.35}, "agreement": "The slab's 3 methods with dispersion span 0.34 eV, or 26% of r²SCAN+rVV10's value."}, {"quantity": "reaction energy with all the products on the surface, from the layer and the gas apart", "eV": {"r²SCAN+rVV10": 0.71, "optB88-vdW": 0.29, "rev-vdW-DF2": 0.71, "r²SCAN+rVV10 on a finer k-mesh": 0.71}, "agreement": "The slab's 3 methods with dispersion agree on the sign, and span 0.42 eV, or 59% of r²SCAN+rVV10's value."}], "states": [{"state": "the reaction's top", "energy_eV": 0.91, "lengths_Å": {"Hf179–O146": 3.01, "Hf179–Cl200": 2.46, "Cl200–Cu104": 4.15}, "height_of_its_Hf_above_the_undisturbed_layer's_highest_heavy_atom_Å": 3.2, "bonded_neighbours_Å": {"Cu104": "O139 1.87, O147 1.89, Cu82 2.41", "O146": "C145 1.25", "Hf179": "Cl201 2.46, Cl200 2.46, 10 C at 2.47 to 2.55", "Cl200": "Hf179 2.46"}, "bader_charges_e": {"Cu104": 0.76, "O146": -1.27, "Hf179": 2.27, "Cl200": -0.68}, "work_function_eV": 3.11, "dipole_e_Å": 1.49}, {"state": "the products on the surface", "energy_eV": 0.71, "lengths_Å": {"Hf179–O146": 2.01, "Hf179–Cl200": 4.07, "Cl200–Cu104": 2.44}, "height_of_its_Hf_above_the_undisturbed_layer's_highest_heavy_atom_Å": 2.8, "bonded_neighbours_Å": {"Cu104": "O147 1.93, O132 1.99, O139 2.22, Cl200 2.44, Cu82 2.73", "O146": "C145 1.30, Hf179 2.01", "Hf179": "O146 2.01, Cl201 2.41, 10 C at 2.47 to 2.53", "Cl200": "Cu104 2.44"}, "bader_charges_e": {"Cu104": 0.83, "O146": -1.29, "Hf179": 2.33, "Cl200": -0.74}, "work_function_eV": 3.5, "dipole_e_Å": 1.17}], "positions_Å": {"the reaction's top": "Cu82 -1.46 5.03 11.97; Cu104 -1.30 4.40 14.29; O139 -1.41 2.54 14.15; C145 -0.95 6.61 15.53; O146 -0.79 5.73 16.39; O147 -1.18 6.28 14.29; Hf179 -0.94 5.52 19.39; C180 -1.49 6.23 21.73; C181 -0.95 7.37 21.11; C182 -1.85 7.79 20.10; C183 -2.95 6.91 20.10; C184 -2.71 5.92 21.09; H185 -1.05 5.69 22.55; H186 0.00 7.83 21.34; H187 -1.70 8.62 19.42; H188 -3.78 6.94 19.42; H189 -3.36 5.09 21.31; C190 -0.79 3.00 19.57; C191 0.20 3.39 18.64; C192 1.18 4.14 19.34; C193 0.76 4.27 20.68; C194 -0.46 3.54 20.83; H195 -1.68 2.43 19.35; H196 0.20 3.18 17.59; H197 2.04 4.60 18.90; H198 1.28 4.80 21.46; H199 -1.02 3.41 21.74; Cl200 -2.87 4.65 18.13; Cl201 0.83 7.05 18.67"}, "notes_on_the_results": {"doubts": ["Its saddle wasn't followed down to the reactants and the products.", "The search drew one of the face's own Cu atoms 2.2 Å up, and the energies include that. No barrier to that was calculated.", "The search drew one of the face's own Cu atoms 2.6 Å up in the products, and the energies include that. No barrier to that was calculated."]}}], "not_searched": ["The clean face's reaction HfCp₂Cl₂ → C₁₀H₉Cl₂Hf* + H*, by C–H scission wasn't searched here."], "rates": {"celsius": [150, 250, 350], "gas_pressure_Pa": 10, "log10_collisions_with_a_site_per_second": [4.1, 4.1, 4.0], "the_whole_molecule": {"vibrations": "estimated", "entropy_of_adsorption_J_per_mol_K_at_250_C_and_1_bar": -187, "desorption": {"log10_rate_constant_per_second": {"r²SCAN+rVV10": ["at once", "at once", "at once"], "rev-vdW-DF2": ["at once", "at once", "at once"], "optB88-vdW": [12.3, "at once", "at once"]}}, "log10_share_of_sites_taken_if_it_did_not_react": {"r²SCAN+rVV10": [-9.8, -10.6, -11.1], "rev-vdW-DF2": [-10.5, -11.1, -11.5], "optB88-vdW": [-8.2, -9.3, -10.0], "spread": [2.3, 1.8, 1.5]}}, "reactions": [{"equation": "[C₂H₃O₂]* + HfCp₂Cl₂ → Cl* + [C₂H₃O₂]Hf(C₅H₅)₂Cl*, where the inhibitor's group is in square brackets", "note": "By r²SCAN+rVV10 at 150 °C its product mostly falls back, so its rate rests on the assumed further step, and would be higher if that is quicker.", "vibrations": "estimated", "over_its_transition_state_from_the_bound_molecule": {"log10_prefactor_per_second_at_250_C": 12.1, "arrhenius_activation_energy_eV_at_250_C": {"r²SCAN+rVV10": 1.29, "rev-vdW-DF2": 1.14, "optB88-vdW": 0.95}, "log10_rate_constant_per_second": {"r²SCAN+rVV10": [-3.2, -0.3, 1.7], "rev-vdW-DF2": [-1.4, 1.1, 2.9], "optB88-vdW": [0.9, 3.0, 4.5], "spread": [4.1, 3.3, 2.8]}}, "log10_reverse_rate_constant_per_second": {"r²SCAN+rVV10": [10.5, 10.9, 11.2], "rev-vdW-DF2": [11.7, 11.9, 12.0], "optB88-vdW": [11.2, 11.5, 11.7], "spread": [1.2, 1.0, 0.8]}, "log10_rate_of_first_reaching_its_product_per_site_per_second": {"r²SCAN+rVV10": [-13.0, -10.9, -9.4], "rev-vdW-DF2": [-11.9, -10.0, -8.6], "optB88-vdW": [-7.3, -6.2, -5.5], "spread": [5.7, 4.7, 3.9]}, "log10_rate_per_site_per_second": {"r²SCAN+rVV10": [-23.5, -21.8, -20.6], "rev-vdW-DF2": [-23.6, -21.8, -20.6], "optB88-vdW": [-18.5, -17.7, -17.2], "spread": [5.1, 4.1, 3.4]}}]}}, "on_the_layer_with_one_molecule_missing": {"the_layer_alone": {"room_above_the_roomiest_site_Å": 2.8, "work_function_eV": 3.36, "dipole_e_Å": 1.28}, "binding": {"doubts": ["Some of these results are doubtful; see the notes after them."], "value": {"quantity": "adsorption energy of the whole precursor, which is negative where it binds", "eV": {"r²SCAN+rVV10": -0.68, "optB88-vdW": -0.78, "rev-vdW-DF2": -0.46, "r²SCAN+rVV10 on a finer k-mesh": -0.68}, "agreement": "The slab's 3 methods with dispersion agree on the sign, and span 0.32 eV, or 47% of r²SCAN+rVV10's value."}, "held_by": "no bond or hydrogen bond, going by distances", "shortest_distances_Å": {"its Cl to an inhibitor's H": 2.66}, "height_of_its_Hf_above_the_undisturbed_layer's_highest_heavy_atom_Å": 2.3, "bader_charge_of_the_bound_molecule_e": 0.02, "notes_on_the_results": {"doubts": ["The search moved inhibitors by up to 2.0 Å across the face, and the energies include that. No barrier to those moves was calculated, so the layer may block more than this shows."]}}, "reactions": [{"sort": "scission of its Hf–Cl bond", "equation": "HfCp₂Cl₂ → Hf(C₅H₅)₂Cl* + Cl*", "outcome": "DFT converged a saddle, which in the learned potential leads from the whole precursor to the products.", "doubts": ["Some of these results are doubtful; see the notes after them."], "values": [{"quantity": "energy of the saddle, from the layer and the gas apart", "eV": {"r²SCAN+rVV10": 0.94, "optB88-vdW": 0.94, "rev-vdW-DF2": 1.25, "r²SCAN+rVV10 on a finer k-mesh": 0.96}, "agreement": "The slab's 3 methods with dispersion agree on the sign, and span 0.31 eV, or 33% of r²SCAN+rVV10's value."}, {"quantity": "barrier, from the bound precursor to the saddle", "eV": {"r²SCAN+rVV10": 1.62, "optB88-vdW": 1.72, "rev-vdW-DF2": 1.71, "r²SCAN+rVV10 on a finer k-mesh": 1.64}, "agreement": "The slab's 3 methods with dispersion span 0.10 eV, or 6% of r²SCAN+rVV10's value."}, {"quantity": "that top less the same reaction's on the clean face, each from its own reactants apart, in its own cell and at its own best site, which needn't be the same one", "eV": {"r²SCAN+rVV10": 1.65, "optB88-vdW": 1.27, "rev-vdW-DF2": 1.48}, "agreement": "The slab's 3 methods with dispersion agree on the sign, and span 0.38 eV, or 23% of r²SCAN+rVV10's value."}, {"quantity": "reaction energy with all the products on the surface, from the layer and the gas apart", "eV": {"r²SCAN+rVV10": 0.52, "optB88-vdW": 0.67, "rev-vdW-DF2": 0.92, "r²SCAN+rVV10 on a finer k-mesh": 0.54}, "agreement": "The slab's 3 methods with dispersion agree on the sign, and span 0.40 eV, or 77% of r²SCAN+rVV10's value."}], "states": [{"state": "the reaction's top", "energy_eV": 0.94, "lengths_Å": {"Hf172–Cl194": 3.64, "Cl194–Cu82": 2.42}, "height_of_its_Hf_above_the_undisturbed_layer's_highest_heavy_atom_Å": 1.8, "bonded_neighbours_Å": {"Cu82": "Cl194 2.42, 9 Cu at 2.47 to 2.56", "Hf172": "Cl193 2.39, 10 C at 2.40 to 2.51", "Cl194": "Cu82 2.42"}, "bader_charges_e": {"Cu82": 0.18, "Hf172": 2.05, "Cl194": -0.62}, "moments_muB": {"cell": 0.5, "Cu82": 0.0, "Hf172": 0.34, "Cl194": 0.0}, "work_function_eV": 3.14, "dipole_e_Å": 1.47}, {"state": "the products on the surface", "energy_eV": 0.52, "lengths_Å": {"Hf172–Cl194": 4.81, "Cl194–Cu82": 2.31}, "height_of_its_Hf_above_the_undisturbed_layer's_highest_heavy_atom_Å": 2.6, "bonded_neighbours_Å": {"Cu82": "Cl194 2.31, 9 Cu at 2.47 to 2.57", "Hf172": "Cl193 2.39, 10 C at 2.42 to 2.51", "Cl194": "Cu82 2.31, Cu83 2.36, Cu94 2.51"}, "bader_charges_e": {"Cu82": 0.18, "Hf172": 1.88, "Cl194": -0.55}, "moments_muB": {"cell": 0.94, "Cu82": 0.0, "Hf172": 0.65, "Cl194": 0.0}, "work_function_eV": 3.61, "dipole_e_Å": 1.09}], "notes_on_the_results": {"doubts": ["Its product has a HfC₁₀H₁₀Cl with no bond to the face or the layer. Whether that would stay wasn't calculated.", "The search moved inhibitors by up to 2.1 Å across the face, and the energies include that. No barrier to those moves was calculated, so the layer may block more than this shows."]}}, {"sort": "scission of its Hf–C₅H₅ bond", "equation": "HfCp₂Cl₂ → Hf(C₅H₅)Cl₂* + C₅H₅*", "outcome": "Its products didn't keep their bonds as DFT relaxed them."}, {"sort": "an attack at the O that anchors the inhibitor, with a ligand going to the face's Cu", "equation": "[C₂H₃O₂]* + HfCp₂Cl₂ → Cl* + [C₂H₃O₂]Hf(C₅H₅)₂Cl*", "outcome": "DFT converged a saddle, which in the learned potential leads from the whole precursor to the products. On the way in between the inhibitors, the potential found no hump that lay above both its own top of the reaction and a level 1.1 eV under the gas.", "values": [{"quantity": "energy of the saddle, from the layer and the gas apart", "eV": {"r²SCAN+rVV10": 0.46, "optB88-vdW": 0.4, "rev-vdW-DF2": 0.74, "r²SCAN+rVV10 on a finer k-mesh": 0.44}, "agreement": "The slab's 3 methods with dispersion agree on the sign, and span 0.34 eV, or 74% of r²SCAN+rVV10's value."}, {"quantity": "barrier, from the bound precursor to the saddle", "eV": {"r²SCAN+rVV10": 1.14, "optB88-vdW": 1.18, "rev-vdW-DF2": 1.21, "r²SCAN+rVV10 on a finer k-mesh": 1.12}, "agreement": "The slab's 3 methods with dispersion span 0.07 eV, or 6% of r²SCAN+rVV10's value."}, {"quantity": "reaction energy with all the products on the surface, from the layer and the gas apart", "eV": {"r²SCAN+rVV10": -1.14, "optB88-vdW": -1.15, "rev-vdW-DF2": -0.86, "r²SCAN+rVV10 on a finer k-mesh": -1.17}, "agreement": "The slab's 3 methods with dispersion agree on the sign, and span 0.29 eV, or 25% of r²SCAN+rVV10's value."}], "states": [{"state": "the reaction's top", "energy_eV": 0.46, "lengths_Å": {"Hf172–O133": 2.64, "Hf172–Cl193": 2.44, "Cl193–Cu83": 3.92}, "height_of_its_Hf_above_the_undisturbed_layer's_highest_heavy_atom_Å": 1.5, "bonded_neighbours_Å": {"Cu83": "9 Cu at 2.46 to 2.52", "O133": "C131 1.24, Hf172 2.64", "Hf172": "Cl193 2.44, Cl194 2.51, 10 C at 2.50 to 2.57, O133 2.64", "Cl193": "Hf172 2.44"}, "bader_charges_e": {"Cu83": 0.02, "O133": -1.27, "Hf172": 2.3, "Cl193": -0.66}, "work_function_eV": 4.06, "dipole_e_Å": 0.72}, {"state": "the products on the surface", "energy_eV": -1.14, "lengths_Å": {"Hf172–O133": 2.0, "Hf172–Cl193": 5.07, "Cl193–Cu83": 2.37}, "height_of_its_Hf_above_the_undisturbed_layer's_highest_heavy_atom_Å": 2.1, "bonded_neighbours_Å": {"Cu83": "Cl193 2.37, 9 Cu at 2.46 to 2.58", "O133": "C131 1.31, Hf172 2.00", "Hf172": "O133 2.00, Cl194 2.41, 10 C at 2.48 to 2.53", "Cl193": "Cu86 2.35, Cu83 2.37, Cu103 2.42"}, "bader_charges_e": {"Cu83": 0.14, "O133": -1.27, "Hf172": 2.32, "Cl193": -0.56}, "work_function_eV": 2.94, "dipole_e_Å": 1.63}], "positions_Å": {"the reaction's top": "Cu83 -1.47 2.49 12.13; C131 -4.61 1.87 15.12; O133 -3.71 1.34 15.79; Hf172 -2.06 2.08 17.73; C173 -2.44 4.38 18.67; C174 -1.21 4.45 17.99; C175 -1.44 4.24 16.62; C176 -2.83 4.09 16.43; C177 -3.46 4.16 17.69; H178 -2.59 4.48 19.73; H179 -0.25 4.57 18.46; H180 -0.71 4.18 15.83; H181 -3.29 3.96 15.47; H182 -4.51 4.09 17.89; C183 -2.11 0.17 19.41; C184 -2.51 1.33 20.11; C185 -3.77 1.73 19.61; C186 -4.12 0.86 18.56; C187 -3.10 -0.12 18.45; H188 -1.19 -0.36 19.54; H189 -1.95 1.82 20.89; H190 -4.35 2.58 19.95; H191 -5.02 0.91 17.97; H192 -3.08 -0.94 17.76; Cl193 -0.86 1.21 15.78; Cl194 0.22 1.96 18.76"}}], "not_searched": ["The clean face's reaction HfCp₂Cl₂ → C₁₀H₉Cl₂Hf* + H*, by C–H scission wasn't searched here."], "rates": {"celsius": [150, 250, 350], "gas_pressure_Pa": 10, "log10_collisions_with_a_site_per_second": [4.1, 4.1, 4.0], "the_whole_molecule": {"vibrations": "estimated", "entropy_of_adsorption_J_per_mol_K_at_250_C_and_1_bar": -187, "desorption": {"log10_prefactor_per_second_at_250_C": 17.6, "arrhenius_activation_energy_eV_at_250_C": {"r²SCAN+rVV10": 0.57, "optB88-vdW": 0.66}, "log10_rate_constant_per_second": {"r²SCAN+rVV10": [10.8, 12.2, 13.0], "rev-vdW-DF2": ["at once", "at once", "at once"], "optB88-vdW": [9.7, 11.2, 12.3]}}, "log10_share_of_sites_taken_if_it_did_not_react": {"r²SCAN+rVV10": [-6.7, -8.1, -9.0], "rev-vdW-DF2": [-9.3, -10.2, -10.8], "optB88-vdW": [-5.6, -7.2, -8.2], "spread": [3.7, 3.0, 2.6]}}, "reactions": [{"equation": "HfCp₂Cl₂ → Hf(C₅H₅)₂Cl* + Cl*", "note": "By r²SCAN+rVV10 at 150 °C its product mostly falls back, so its rate rests on the assumed further step, and would be higher if that is quicker, as when its parts move apart on the metal or one of them desorbs.", "vibrations": "estimated", "over_its_transition_state_from_the_bound_molecule": {"log10_prefactor_per_second_at_250_C": 11.9, "log10_rate_constant_per_second": {"r²SCAN+rVV10": [-6.9, -3.3, -0.9], "rev-vdW-DF2": [-8.0, -4.2, -1.6], "optB88-vdW": [-8.0, -4.2, -1.6], "spread": [1.1, 0.9, 0.7]}}, "log10_rate_per_site_per_second_if_it_were_the_only_reaction": {"r²SCAN+rVV10": [-21.1, -19.8, -18.9], "rev-vdW-DF2": [-26.0, -23.7, -22.2], "optB88-vdW": [-22.9, -21.3, -20.1], "spread": [4.9, 3.9, 3.3]}}, {"equation": "[C₂H₃O₂]* + HfCp₂Cl₂ → Cl* + [C₂H₃O₂]Hf(C₅H₅)₂Cl*, where the inhibitor's group is in square brackets", "vibrations": "estimated", "over_its_transition_state_from_the_bound_molecule": {"log10_prefactor_per_second_at_250_C": 11.6, "arrhenius_activation_energy_eV_at_250_C": {"r²SCAN+rVV10": 1.1, "rev-vdW-DF2": 1.16, "optB88-vdW": 1.13}, "log10_rate_constant_per_second": {"r²SCAN+rVV10": [-1.5, 1.0, 2.7], "rev-vdW-DF2": [-2.3, 0.4, 2.2], "optB88-vdW": [-1.9, 0.6, 2.4], "spread": [0.8, 0.6, 0.5]}}, "log10_reverse_rate_constant_per_second": {"r²SCAN+rVV10": [-6.7, -3.1, -0.6], "rev-vdW-DF2": [-6.8, -3.1, -0.7], "optB88-vdW": [-6.0, -2.5, -0.2], "spread": [0.8, 0.6, 0.5]}, "log10_chance_that_a_colliding_molecule_reacts_before_it_leaves": {"r²SCAN+rVV10": [-12.3, -11.2, -10.4], "rev-vdW-DF2": [-15.7, -13.9, -12.7], "optB88-vdW": [-11.6, -10.6, -10.1], "spread": [4.1, 3.3, 2.6]}, "log10_rate_per_site_per_second_if_it_were_the_only_reaction": {"r²SCAN+rVV10": [-8.2, -7.1, -6.4], "rev-vdW-DF2": [-11.6, -9.9, -8.7], "optB88-vdW": [-7.5, -6.5, -6.0], "spread": [4.1, 3.4, 2.7]}}]}}, "run_times": ["annealing of the layer with the learned potential PET-MAD and D3(BJ), 2 runs (171 to 178 atoms): 677 to 1,304 s each on 16 vCPUs (AMD EPYC).", "search for the precursor's poses on the layer with the learned potential PET-MAD and D3(BJ), 2 runs (194 to 201 atoms): 1,250 to 1,264 s each on 16 vCPUs (AMD EPYC).", "search for the precursor's reaction in the layer with the learned potential PET-MAD and D3(BJ), 7 runs (194 to 201 atoms): 2,947 to 4,993 s each on 16 vCPUs (AMD EPYC).", "r²SCAN+rVV10 relaxation of a molecule in the DFT code, with the learned potential PET-MAD choosing the steps (23 atoms): 36 s on 16 vCPUs (AMD EPYC).", "r²SCAN+rVV10 single point of a molecule in the DFT code, with a search for lower electronic states, 2 runs (23 atoms): 37 to 47 s each on 16 vCPUs (AMD EPYC).", "r²SCAN+rVV10 relaxation, with the learned potential PET-MAD choosing the steps, 15 runs (171 to 201 atoms): 133 to 3,133 s each on 16 vCPUs (AMD EPYC, Intel Xeon).", "anneals by molecular dynamics, and relaxations with a learned potential, and not DFT, 7 runs (194 to 201 atoms): 64 to 286 s each on one shared H100.", "r²SCAN+rVV10 single point, with a search for lower electronic states, 8 runs (171 to 201 atoms): 1,516 to 4,763 s each on 16 vCPUs (AMD EPYC, Intel Xeon).", "r²SCAN+rVV10 search for a saddle in the DFT code, with the learned potential PET-MAD choosing the steps, 4 runs (194 to 201 atoms): 518 to 4,683 s each on 16 vCPUs (AMD EPYC, Intel Xeon).", "rev-vdW-DF2 single point, with a search for lower electronic states, 4 runs (171 to 201 atoms): 655 to 1,320 s each on 16 vCPUs (AMD EPYC).", "optB88-vdW single point, with a search for lower electronic states, 3 runs (171 to 201 atoms): 840 to 1,111 s each on 16 vCPUs (AMD EPYC).", "r²SCAN+rVV10 single point, with a search for lower electronic states, 8 runs (171 to 201 atoms): 948 to 3,764 s each on 60 vCPUs (Intel Xeon).", "rev-vdW-DF2 single point of a molecule in the DFT code, with a search for lower electronic states (23 atoms): 25 s on 16 vCPUs (AMD EPYC).", "optB88-vdW single point of a molecule in the DFT code, with a search for lower electronic states (23 atoms): 30 s on 16 vCPUs (AMD EPYC).", "a run of the DFT code that needed more memory, 11 runs (194 to 201 atoms): 1,059 to 5,727 s each on 16 vCPUs (AMD EPYC, Intel Xeon).", "rev-vdW-DF2 single point, with a search for lower electronic states, 6 runs (194 to 201 atoms): 511 to 2,317 s each on 32 vCPUs (AMD EPYC, Intel Xeon).", "optB88-vdW single point, with a search for lower electronic states, 7 runs (194 to 201 atoms): 506 to 1,431 s each on 32 vCPUs (AMD EPYC, Intel Xeon).", "r²SCAN+rVV10 single point, with a search for lower electronic states, 6 runs (194 atoms): 925 to 2,022 s each on 32 vCPUs (AMD EPYC, Intel Xeon).", "r²SCAN+rVV10 search for a saddle in the DFT code, with the learned potential PET-MAD choosing the steps (194 atoms): 2,644 s on 32 vCPUs (Intel Xeon).", "r²SCAN+rVV10 relaxation, with the learned potential PET-MAD choosing the steps (194 atoms): 1,882 s on 32 vCPUs (Intel Xeon).", "a run of the DFT code that needed more memory, 2 runs (194 atoms): 1,264 to 1,673 s each on 60 vCPUs (Intel Xeon)."]}